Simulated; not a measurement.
{"formula": "CdSiP2", "space_group": "I-42d", "property": "Seebeck coefficient against doping and temperature", "of": {"carriers": "holes"}, "method": {"name": "Boltzmann equation at a constant relaxation time, on r²SCAN's bands with spin–orbit coupling", "program": "The DFT code and BoltzTraP2 26.3.1", "known_error": "In our only tests with gaps over 1 eV in r²SCAN, on three oxides and TiCoSb, whose gaps reach 2.2 eV, it fell short of all 14 measured coefficients, typically by a third."}, "notes": ["BoltzTraP2 interpolated the bands from 179 k-points that symmetry leaves distinct, and misses further points near the edges by about 2 meV.", "Each mass is that of one parabolic band with as many holes and the same conductivity or Seebeck coefficient.", "The values without an axis are for grains of all orientations side by side.", "While one sign of carrier conducts, the coefficient depends on how the relaxation time changes with energy, and not on its length. The second set of values has scattering in proportion to the density of states, which in doped crystals missed measurements by more, nearly always falling short, and sometimes had the wrong sign.", "Doping only moves the Fermi level in the static crystal's bands, which is crude at 10²¹ per cm³. Phonon drag and polarons are left out, and whether the crystal can be so doped or so heated isn't calculated.", "The remaining notes are on the crystal's structure and ground state.", "The gap in r²SCAN is typically 20 to 30% too narrow, by our tests."], "caution": "Some of these results are doubtful; see the notes after them.", "values": {"net_doping_per_cm3": [1e+18, 1e+19, 1e+20, 1e+21], "seebeck_coefficient_microvolt_per_K": {"300 K": [416, 242, 154, 91], "600 K": [643, 449, 279, 138], "900 K": [734, 537, 344, 168]}, "seebeck_coefficient_with_scattering_by_density_of_states_microvolt_per_K": {"300 K": [303, 123, 17, 13], "600 K": [456, 262, 97, 27], "900 K": [562, 365, 180, 55]}, "seebeck_coefficient_by_axis_microvolt_per_K": {"a": {"300 K": [437, 262, 162, 93], "600 K": [657, 462, 287, 140], "900 K": [741, 544, 350, 172]}, "c": {"300 K": [391, 216, 141, 86], "600 K": [618, 425, 263, 132], "900 K": [720, 523, 333, 162]}}, "conductivity_over_relaxation_time_1e18_per_ohm_m_s": {"300 K": [0.062, 0.58, 4.6, 35], "600 K": [0.041, 0.41, 3.8, 30], "900 K": [0.031, 0.3, 3.0, 25]}, "conductivity_over_relaxation_time_by_axis_1e18_per_ohm_m_s": {"a": {"300 K": [0.05, 0.49, 4.5, 36], "600 K": [0.039, 0.39, 3.7, 31], "900 K": [0.03, 0.3, 3.0, 26]}, "c": {"300 K": [0.085, 0.75, 5.0, 35], "600 K": [0.046, 0.45, 3.9, 29], "900 K": [0.031, 0.31, 2.9, 24]}}, "undoped_seebeck_coefficient_microvolt_per_K": {"900 K": -352}, "undoped_seebeck_coefficient_with_scattering_by_density_of_states_microvolt_per_K": {"900 K": -774}, "undoped_seebeck_coefficient_by_axis_microvolt_per_K": {"a": {"900 K": -412}, "c": {"900 K": -187}}, "undoped_conductivity_over_relaxation_time_1e18_per_ohm_m_s": {"900 K": 0.00028}, "undoped_conductivity_over_relaxation_time_by_axis_1e18_per_ohm_m_s": {"a": {"900 K": 0.00031}, "c": {"900 K": 0.00022}}, "undoped_carriers_of_each_sign_per_cm3": {"900 K": 2800000000000000.0}, "fermi_level_below_the_valence_band_top_eV": {"300 K": [-0.05, 0.02, 0.11, 0.23], "600 K": [-0.2, -0.08, 0.05, 0.2], "900 K": [-0.41, -0.23, -0.04, 0.16]}, "conductivity_mass_in_electron_masses": {"300 K": [0.46, 0.49, 0.61, 0.8], "600 K": [0.68, 0.69, 0.74, 0.93], "900 K": [0.92, 0.92, 0.95, 1.1]}, "seebeck_mass_in_electron_masses": {"300 K": [0.55, 0.63, 1.4, 3.2], "600 K": [1.6, 1.6, 2.0, 2.7], "900 K": [2.2, 2.2, 2.2, 2.4]}, "highest_power_factor_over_relaxation_time_1e10_W_per_m_K2_s": {"300 K": 29, "600 K": 58, "900 K": 71}, "doping_at_that_power_factor_per_cm3": {"300 K": 9e+20, "600 K": 9e+20, "900 K": 9e+20}, "seebeck_coefficient_at_that_power_factor_microvolt_per_K": {"300 K": 97, "600 K": 147, "900 K": 174}, "with_a_coefficient_of_at_least_100_microvolt_per_K": {"highest_power_factor_over_relaxation_time_1e10_W_per_m_K2_s": {"300 K": 29}, "doping_at_that_power_factor_per_cm3": {"300 K": 8e+20}, "seebeck_coefficient_at_that_power_factor_microvolt_per_K": {"300 K": 101}}, "gap_of_these_bands_eV": 1.6}, "structure": {"cell": {"a": 5.696, "c": 10.476}, "sites": [["Cd", "4a", 0, 0, 0], ["Si", "4b", 0, 0, 0.5], ["P", "8d", 0.2963, 0.25, 0.125]], "relaxed_in": "r²SCAN", "starting_structure": "a calculated one from the Open Quantum Materials Database"}, "ground_state": {"method": "r²SCAN", "program": "dft", "energy_above_hull_meV_per_atom": 0, "magnetic_order": "none"}, "notes_on_the_results": {"notes": ["The bands have a gap of 1.60 eV, against a gap of 1.60 eV without spin–orbit coupling.", "Within 0.3 eV of their top, the valence bands have maxima at Γ (one valley), at a point near k = (0.61, 0, 0) (4 valleys, with one spin, 0.17 eV lower), at a point near k = (0.61, 0, 0) (4 valleys, with one spin, 0.20 eV lower) and at Γ (one valley, 0.26 eV lower). Here k is in the reciprocal axes of the conventional cell. Valleys with a barrier of under 15 meV between them count as one. Where the coupling parts the spins, a valley that is named for a point may lie beside it.", "The undoped values hang on the gap, and the coefficient above all on the assumption that electrons and holes have the same relaxation time. At 900 K they hold only for a perfect crystal, since a real one's defects can outnumber so few carriers. At 900 K the coefficient can be tens of μV/K off, since the sums count no state over 18 kT from the Fermi level. At 300 and 600 K the gap is too wide for the sums to give them.", "The highest power factor is sought among the dopings of 10¹⁷ to 10²¹ per cm³ that give the coefficient the carriers' own sign, and leave the Fermi level within 0.5 eV of the gap. At 300 K its coefficient is under 100 μV/K in size, so the carriers' own conduction of heat would leave a poor thermoelectric."]}, "run_times": {"this_property": ["r²SCAN+SOC single point with band energies, 3 runs (8 atoms, 75 k-points): from 24 s (bands at 30 k-points) to 27 s (bands at 83 k-points) on 16 vCPUs, summing to 78 s.", "r²SCAN+SOC single point with band energies (8 atoms, 75 k-points, bands at 3 k-points): 21 s on 4 vCPUs (AMD EPYC).", "BoltzTraP2, band interpolation and Boltzmann transport (8 atoms, 16 bands, 179 irreducible k-points): 17 s on 4 vCPUs (AMD EPYC).", "BoltzTraP2, band interpolation and search for valleys (8 atoms, 16 bands, 179 irreducible k-points): 12 s on 4 vCPUs (AMD EPYC).", "Together these used 24 vCPU-minutes."]}}